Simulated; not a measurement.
{"formula": "NH4BAsO4F", "space_group": "Cc", "property": "dielectric response", "method": {"name": "r²SCAN perturbation theory for the field, and r²SCAN+rVV10 finite displacements for the vibrations, at 0 K", "program": "dft"}, "notes": ["Harmonic stretches of bonds to H lie several per cent above the real ones.", "Any group that turns in the real crystal, and would add to the static permittivity, is held here in one orientation.", "The indices and the reflectance, at normal incidence, hold well below the gap and above the vibrations, and the polarisability is by Clausius and Mossotti's relation. A single permittivity is a mean over directions, and the single index and the reflectance follow from the mean electronic permittivity. The principal indices are listed lowest first, and the birefringence is their spread.", "Tensors have x along a and y in the plane of a and b, and a Born tensor is that of the atom at its site's listed position, with a row for each direction of the field. An element's sites are numbered in the structure's order.", "The listed frequencies are harmonic, at Γ and transverse, with each degenerate set given once. Stability away from Γ wasn't calculated.", "The static permittivity is for a cell that keeps its shape, so it leaves out any part from a piezoelectric strain.", "The remaining notes are on the crystal's structure and ground state.", "The gap in r²SCAN+rVV10 is typically 20 to 30% too narrow, by our tests."], "structure": {"cell": {"a": 4.404, "b": 8.079, "c": 12.468, "beta": 90.15}, "sites": [["N", "4a", 0, 0.1487, 0], ["H", "4a", 0.0365, 0.1545, 0.0807], ["H", "4a", 0.1773, 0.0856, -0.0357], ["H", "4a", 0.302, 0.4137, 0.4836], ["H", "4a", 0.487, 0.2334, 0.468], ["B", "4a", 0.1101, 0.16, 0.6948], ["As", "4a", 0.103, 0.4826, 0.7777], ["O", "4a", 0.2764, 0.3104, 0.7271], ["O", "4a", 0.3341, 0.0264, 0.6831], ["O", "4a", 0.3821, 0.3714, 0.2774], ["O", "4a", 0.4837, 0.0305, 0.4025], ["F", "4a", 0.4752, 0.3223, 0.0936]], "relaxed_in": "r²SCAN+rVV10", "starting_structure": "a measured one from the Crystallography Open Database"}, "values": {"static_permittivity": 5.51, "electronic_permittivity": 2.52, "ionic_permittivity": 2.99, "refractive_index": 1.59, "principal_refractive_indices": [1.569, 1.592, 1.605], "birefringence": 0.036, "reflectance_below_the_gap": 0.052, "electronic_polarisability_Å3_per_formula_unit": 8.92, "static_permittivity_tensor": [[6.2, 0, -0.24], [0, 5.75, 0], [-0.24, 0, 4.59]], "electronic_permittivity_tensor": [[2.53, 0, -0.02], [0, 2.58, 0], [-0.02, 0, 2.47]], "born_charges_e": [{"site": "N", "mean": -0.67, "tensor": [[-0.64, 0.06, 0.08], [0.05, -0.69, 0.01], [0.03, 0.01, -0.69]]}, {"site": "H1", "mean": 0.45, "tensor": [[0.4, -0.05, -0.07], [-0.02, 0.32, -0.03], [-0.01, -0.02, 0.63]]}, {"site": "H2", "mean": 0.55, "tensor": [[0.72, -0.32, -0.23], [-0.28, 0.41, 0.17], [-0.35, 0.23, 0.52]]}, {"site": "H3", "mean": 0.47, "tensor": [[0.56, -0.21, 0.17], [-0.21, 0.37, -0.12], [0.27, -0.18, 0.48]]}, {"site": "H4", "mean": 0.55, "tensor": [[0.22, -0.03, 0.01], [0, 0.9, 0.29], [0, 0.42, 0.52]]}, {"site": "B", "mean": 2.55, "tensor": [[2.75, -0.52, -0.69], [0.49, 2.83, -0.09], [0.28, -0.08, 2.08]]}, {"site": "As", "mean": 3.39, "tensor": [[3.56, 0.27, 0.21], [-0.13, 3.59, -0.01], [-0.16, 0.04, 3.01]]}, {"site": "O1", "mean": -1.62, "tensor": [[-1.24, -0.07, 0.2], [-0.25, -2.51, -0.5], [0.1, -0.4, -1.1]]}, {"site": "O2", "mean": -1.61, "tensor": [[-2.05, 0.79, -0.31], [0.59, -1.65, 0.11], [-0.36, 0.12, -1.14]]}, {"site": "O3", "mean": -1.57, "tensor": [[-2.1, 0.58, 0.64], [0.71, -1.44, -0.33], [0.36, -0.17, -1.16]]}, {"site": "O4", "mean": -1.49, "tensor": [[-1.32, -0.01, 0.15], [-0.03, -1.35, -0.05], [0.22, -0.02, -1.79]]}, {"site": "F", "mean": -1.0, "tensor": [[-0.88, -0.12, -0.17], [0, -0.78, -0.09], [-0.37, -0.12, -1.35]]}], "infrared_active_frequencies_cm-1": [53, 53, 81, 126, 128, 144, 145, 161, 169, 187, 190, 236, 248, 258, 259, 268, 273, 292, 299, 347, 356, 387, 388, 399, 401, 407, 408, 425, 427, 454, 454, 502, 506, 574, 574, 589, 590, 806, 806, 829, 830, 893, 900, 904, 922, 928, 928, 953, 962, 1058, 1118, 1441, 1442, 1472, 1473, 1527, 1540, 1730, 1730, 1744, 1744, 3181, 3181, 3192, 3208, 3304, 3306, 3481, 3496], "permittivity_that_each_adds": [0.0, 0.01, 0.0, 0.0, 0.09, 0.03, 0.01, 0.02, 0.04, 0.1, 0.34, 0.38, 0.05, 0.05, 0.02, 0.17, 0.09, 0.13, 0.02, 0.06, 0.16, 0.0, 0.14, 0.01, 0.0, 0.0, 0.01, 0.07, 0.1, 0.02, 0.0, 0.03, 0.01, 0.01, 0.0, 0.02, 0.0, 0.01, 0.02, 0.01, 0.0, 0.07, 0.24, 0.02, 0.01, 0.0, 0.18, 0.04, 0.0, 0.08, 0.0, 0.01, 0.0, 0.0, 0.01, 0.01, 0.0, 0.0, 0.0, 0.0, 0.0, 0.0, 0.01, 0.01, 0.0, 0.01, 0.0, 0.01, 0.0], "other_optical_frequencies_cm-1": [], "highest_polar_longitudinal_frequency_cm-1": 3496}, "ground_state": {"method": "r²SCAN+rVV10", "program": "dft", "energy_above_hull_meV_per_atom": 20, "magnetic_order": "none"}, "notes_on_the_results": {"notes": ["Light that passes straight through the layers has indices of 1.591 and 1.605, which differ by 0.014.", "For a field straight across the layers the static permittivity is 4.59. Of the 2.99 that the ions add to the mean permittivity, 0.38 comes from the vibration at 236 cm⁻¹ (kinetic energy 51% N, 19% O, 14% H and 12% F) and 0.34 from that at 190 cm⁻¹ (45% N, 21% O, 17% H and 11% F). The lowest vibration that adds 0.1 or more is at 187 cm⁻¹ (32% N, 30% F, 24% O and 11% H), and adds 0.10. The polar vibrations' mean frequency, weighted by what each adds and taken over inverse squares, is 269 cm⁻¹. That leaves out those under 128 cm⁻¹, which together add only 0.02.", "The lowest optical vibration's kinetic energy is 45% As and 40% O, and the highest one's 92% H."], "on_the_method": {"known_error": "In our tests against measurements, in r²SCAN, electronic permittivities of main-group and closed-shell compounds were typically 4% too high (65 crystals), and static ones under 20 were 4% off (85, mostly measured at room temperature), but no tested crystal was molecular or hydrogen-bonded."}}, "run_times": {"this_property": ["r²SCAN+rVV10 finite-difference Γ-point phonons with their ground state (24 atoms, 50 k-points): 3.6 min on 16 vCPUs (AMD EPYC).", "r²SCAN DFPT permittivity and Born charges with their ground state (24 atoms, 50 k-points, further k-points of its own for the field's response): 15 s on 16 vCPUs (AMD EPYC).", "Together these used 62 vCPU-minutes."]}}